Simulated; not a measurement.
{"formula": "ThPu2I6", "space_group": "R3m", "property": "band gap", "method": {"name": "HSE06, without phonons or spin–orbit coupling", "program": "dft", "known_error": "We have no test on such magnets, and in our tests on four magnetic dioxides of actinides HSE06 missed the measured gap by 0.3 eV on average."}, "notes": ["The least direct gap is taken within one spin.", "HSE06's band edges were sought on its k-mesh, at points where the ground state's bands lie at or near their edges, and where its own levels pointed to a narrower gap. So a place that symmetry doesn't fix is usually taken from those bands, and is only rough.", "HSE06 with spin–orbit coupling isn't set up here for magnets.", "Spin–orbit coupling, which is left out, splits a partly filled f shell, and may change this gap markedly.", "Coordinates of k are in the reciprocal axes of the conventional cell.", "The remaining notes are on the crystal's structure and ground state.", "A partly filled 5f shell has several states in r²SCAN, and a calculation can end in one that is up to 0.1 eV per atom above the lowest, with another gap and another ranking of the magnetic orders. In our tests, r²SCAN's volumes for metals with moments on plutonium ran from 6% too small to 10% too large. An order of the 5f electrons can distort a crystal far more here than it really does: in our tests it strained a cubic one by 3.5%.", "The ground state's moments on plutonium are the spins alone, without the orbital moments that spin–orbit coupling brings. The real moments on plutonium, and their order, may be quite different, and in many such metals they vanish.", "DFT can miss strong correlation in the 5f bands of plutonium, so the real states at the Fermi level may be quite different.", "Without a U, r²SCAN+rVV10 can turn an insulating oxide or halide with moments into a metal.", "r²SCAN+rVV10 can give a metal moments that are too large, or that the real one lacks, and can choose the wrong order."], "caution": "The crystal's structure or ground state is in some doubt; see the notes after the results.", "values": {"band_gap_eV": 0.17, "gap_type": "indirect", "valence_top_at": "near k = (0.33, 0.33, 0)", "conduction_bottom_at": "near k = (0.15, 0.15, 0)", "least_direct_gap_eV": 0.29, "least_direct_gap_at": "near k = (0.33, 0.33, 0.16)", "band_gap_with_spin_orbit_eV": null}, "structure": {"cell": {"a": 4.116, "c": 69.295}, "sites": [["Th", "3a", 0, 0, 0], ["Pu", "3a", 0, 0, 0.2219], ["Pu", "3a", 0, 0, 0.4448], ["I", "3a", 0, 0, 0.081], ["I", "3a", 0, 0, 0.1418], ["I", "3a", 0, 0, 0.302], ["I", "3a", 0, 0, 0.3647], ["I", "3a", 0, 0, 0.8582], ["I", "3a", 0, 0, 0.919]], "relaxed_in": "r²SCAN+rVV10", "starting_structure": "a calculated one from the Alexandria database"}, "ground_state": {"method": "r²SCAN+rVV10", "program": "dft", "energy_above_hull_meV_per_atom": 41, "band_gap_eV": 0.0, "band_gap_with_spin_orbit_eV": 0.0, "magnetic_order": "ferrimagnetic", "kind_of_order_is_decided_in_this_method": false}, "notes_on_the_results": {"notes": ["Both edges belong to the spin of the negative moments.", "The remaining notes are on the crystal's structure and ground state.", "The crystal's relaxation moved far from the starting structure.", "The crystal's relaxation began in space group P-6m2 with 9 atoms in the primitive cell, and didn't keep that symmetry.", "The magnetic order is undecided, since the states that were compared may fill their orbitals differently. Its opposed Pu moments are equal, as in an antiferromagnet, and it counts as ferrimagnetic only because no symmetry relates their sites.", "Against the structure on which the magnetic orders were first compared, the lowest one's relaxation strains the crystal by up to 6.5% and shifts atoms by up to 1.04 Å.", "Spin–orbit coupling takes the ground state's density of states at the Fermi level from 0.27 to 0.20 per eV per atom."]}, "run_times": {"this_property": ["HSE06 single point with band energies, 8 runs (9 atoms, 60 k-points, spin-polarised): from 17 min (bands at 9 k-points) to 74 min (bands at 14 k-points) on 16 vCPUs, summing to 4.5 h.", "HSE06 single point with band energies (9 atoms, 60 k-points, bands at 7 k-points, spin-polarised): 22 min on 32 vCPUs (Intel Xeon).", "PBEsol+U single point, 3 runs (9 atoms, 12 k-points, spin-polarised): 30 s to 5.2 min each on 4 vCPUs (Intel Xeon), summing to 7.2 min.", "PBEsol+U search for the lowest filling of the orbitals (9 atoms, 12 k-points, spin-polarised, light settings): 1.8 min on 4 vCPUs (Intel Xeon).", "Together these used 85 vCPU-hours."]}}